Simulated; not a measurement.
{"formula": "Ba2NiWO6", "space_group": "Fm-3m", "property": "relaxed structure and ground state", "method": {"name": "rev-vdW-DF2", "program": "VASP 6.6.1", "in_general": "The crystal is relaxed with density functional theory in VASP, a plane-wave PAW code, using rev-vdW-DF2, a nonlocal van der Waals functional, with spin. DFT starts from a learned potential's guess (PET-MAD or PET-OMat) where that lies near the starting structure, and from the starting structure too where the guess goes far. A few collinear magnetic orders are tried wherever a moment survives, and the relaxation keeps the starting symmetry unless such an order lowers it. All this is at 0 K, for perfectly ordered crystals, without zero-point energy, spin–orbit coupling or a Hubbard U. VASP gives the energies, forces and stresses, and our own optimiser moves the atoms and the cell, with the stress corrected for the finite cutoff.", "caveats": ["This functional's exchange is a GGA's, which makes a magnetic insulator's gap far too narrow, or closes it. In our test rev-vdW-DF2 gave NiCl₂ 1.0 eV, where HSE06 gave 4.2."]}, "notes": ["This functional's exchange is a GGA's, which makes a magnetic insulator's gap far too narrow, or closes it. In our test rev-vdW-DF2 gave NiCl₂ 1.0 eV, where HSE06 gave 4.2."], "structure": {"cell": {"a": 8.067}, "sites": [["Ba", "8c", 0.25, 0.25, 0.25], ["Ni", "4a", 0, 0, 0], ["W", "4b", 0.5, 0.5, 0.5], ["O", "24e", 0.2597, 0, 0]], "relaxed_in": "rev-vdW-DF2", "starting_structure": "a measured one from the Crystallography Open Database", "before_relaxation": {"space_group": "Fm-3m", "cell": {"a": 8.064}, "sites": [["Ba", "8c", 0.25, 0.25, 0.25], ["Ni", "4a", 0, 0, 0], ["W", "4b", 0.5, 0.5, 0.5], ["O", "24e", 0.253, 0, 0]]}}, "values": {"volume_Å3_per_atom": 13.12, "density_g_per_cm3": 7.76, "formation_energy_eV_per_atom": -2.5, "band_gap_eV": 1.5, "least_direct_gap_eV": 1.53, "magnetic_order": "antiferromagnetic", "net_spin_moment_μB_per_formula_unit": 0.0, "largest_atomic_spin_moment_μB": 1.55}, "measured": ["Measured at an unlisted temperature: a = 8.064 Å (Nomura and Kawakubo, Journal of the Physical Society of Japan 17, 1771, 1962; COD 1541639). The relaxed volume is 0.1% larger. In the measured cell, the relaxed fractional coordinates put every atom within 0.06 Å of its measured place."], "notes_on_the_results": {"notes": ["Relaxed Ba₂NiWO₆: space group Fm-3m, 10 atoms in the primitive cell, 13.12 Å³ per atom, 7.76 g/cm³", "Neighbours: Ba has 12 O at 2.85 Å [BaO₁₂ cuboctahedron]. Ni has 6 O at 2.10 Å [NiO₆ octahedron]. W has 6 O at 1.94 Å [WO₆ octahedron]. O has 1 W at 1.94 Å, 1 Ni at 2.10 Å (W–O–Ni 180°) and 4 Ba at 2.85 Å. The shortest Ba–Ni distance is 3.49 Å and Ba–W 3.49 Å.", "Formation energy: −2.500 eV per atom, from bcc Ba (space group Im-3m), ferromagnetic fcc Ni (space group Fm-3m), bcc W (space group Im-3m) and O₂ molecules.", "Magnetism: antiferromagnetic, with no net moment. Spins are opposed in half of the Ni–Ni pairs at 5.70 Å and in all at 8.07 Å. The spins form alternating (111) layers, 4.7 Å apart. The moments within atomic spheres, whose radii are about 0.4 of each atom's shortest bond and so grow with it, are Ni ±1.55, O ±0.05 μB.", "This is the lowest state found from four collinear starts. On the structure relaxed from parallel spins, rougher runs with fewer k-points give the states these energies in meV per Ni, by the share of Ni–Ni pairs that are opposed: this order (half at 5.70 Å), −52; 2/3 at 5.70 Å, −1.7; parallel, 0; no moments, +667. With the full k-points, and relaxed only where that promised a gain, this state lies 53 meV per Ni below parallel spins. Relaxing this order promised next to no gain, so its structure is the one to which the parallel start relaxed. In the list, the state at +667 is a metal.", "Band gap (rev-vdW-DF2): 1.50 eV, indirect. The least direct gap is 1.53 eV. That is in the zone of the magnetic cell, which is twice as large as the crystal's primitive cell and folds its bands."]}, "run_times": {"this_calculation": ["VASP, rev-vdW-DF2 single point, 6 runs (10 atoms): from 33 s (3×3×3 k-mesh, light settings) to 4.3 min (6×6×6 k-mesh, spin-polarised) on 16 vCPUs (AMD EPYC), summing to 12 min.", "VASP, rev-vdW-DF2 single point, 3 runs (20 atoms, spin-polarised): from 2.4 min (32 k-points, light settings) to 7.5 min (108 k-points) on 32 vCPUs (AMD EPYC), summing to 15 min.", "The learned potential PET-OMat, finite-difference Hessian to precondition DFT's relaxation (10 atoms): 10 s on 4 vCPUs (Intel Xeon).", "VASP, rev-vdW-DF2 relaxation (10 atoms, 4×4×4 k-mesh, spin-polarised, 3 steps): 3.9 min on 16 vCPUs (AMD EPYC).", "VASP, rev-vdW-DF2 single point with band energies (20 atoms, 108 k-points, bands at 108 k-points, spin-polarised): 16 min on 32 vCPUs (AMD EPYC).", "Together these used 21 vCPU-hours."]}}